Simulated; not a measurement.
{"formula": "Ba2Ag6In", "space_group": "P-3m1", "property": "relaxed structure and formation energy", "method": {"name": "r²SCAN", "program": "dft", "known_error": "On alloys and other crystals with few anions or none in our tests, it missed measured formation enthalpies by 0.05 eV per atom and volumes by 1.5% on average. Its competing phases and elements may have used any of our builds. Put on one zero, their energies agreed within 0.13 meV per atom in nine of ten, but about one magnetic run in fifty ended in another state."}, "notes": ["A learned potential took the relaxation's first steps, and DFT finished it. No distortion of lower symmetry was looked for, except any that an order of spins or orbitals brings, so the crystal may be unstable against one.", "The hull is built from a list of measured and predicted phases of these elements, in the same method. Most of those were relaxed by a learned potential and then loosely by DFT, which in a few left the potential's cell as it was.", "In our tests the cohesive energies of 22 transition metals missed by 0.4 eV per atom on average, and a compound carries its elements' errors in proportion.", "The states at the Fermi level are averaged over about 0.1 eV.", "The formation energy is relative to bcc Ba, fcc Ag and tetragonal In.", "Our list of phases has no other structure of this formula, so none was compared."], "structure": {"cell": {"a": 6.382, "c": 6.369}, "sites": [["Ba", "2d", "1/3", "2/3", 0.1514], ["Ag", "6i", 0.1807, 0.8193, 0.659], ["In", "1a", 0, 0, 0]], "relaxed_in": "r²SCAN", "before_relaxation": {"source": "a calculated one from the Alexandria database", "space_group": "P-3m1", "cell": {"a": 6.521, "c": 6.308}, "sites": [["Ba", "2d", "1/3", "2/3", 0.1537], ["Ag", "6i", 0.1816, 0.8184, 0.6608], ["In", "1a", 0, 0, 0]]}}, "values": {"formation_energy_eV_per_atom": -0.209, "energy_above_hull_meV_per_atom": 57, "cohesive_energy_eV_per_atom": 2.84, "band_gap_eV": 0.0, "states_at_fermi_level_per_eV_per_atom": 0.42, "unenhanced_sommerfeld_coefficient_mJ_per_K2_per_mol_of_atoms": 1.0, "density_g_per_cm3": 7.66, "volume_Å3_per_atom": 24.96, "magnetic_order": "none", "dimensions_of_bonding": 3, "is_polar": false, "nearest_neighbours_Å": {"Ag–Ag": 2.84, "Ag–In": 2.95, "Ba–Ag": 3.42}, "neighbours": {"Ba": "12 Ag (6 at 3.42, 3 at 3.56 and 3 at 3.65 Å), 3 In at 3.81 Å and 3 Ba at 4.16 Å", "Ag": "6 Ag (2 at 2.84, 2 at 2.92 and 2 at 3.46 Å), 1 In at 2.95 Å and 4 Ba (2 at 3.42, 1 at 3.56 and 1 at 3.65 Å)", "In": "6 Ag at 2.95 Å and 6 Ba at 3.81 Å [icosahedron]"}, "lowest_mixture_of_other_formulas": [{"formula": "BaAg5", "space_group": "P6/mmm", "share_of_atoms": 0.667, "formation_energy_eV_per_atom": -0.164, "structure_is_from": "the Materials Project"}, {"formula": "BaAg2", "space_group": "P6/mmm", "share_of_atoms": 0.167, "formation_energy_eV_per_atom": -0.291, "structure_is_from": "the Materials Project"}, {"formula": "BaIn2", "space_group": "Imma", "share_of_atoms": 0.167, "formation_energy_eV_per_atom": -0.655, "structure_is_from": "the Materials Project"}], "energy_above_that_mixture_meV_per_atom": 57}, "notes_on_the_results": {"notes": ["The BaAg₂ in the mixture lies 7 meV per atom below a measured form, which is in space group Imma (COD 2009180).", "The relaxed crystal is itself among the listed phases, one from Alexandria.", "No lower state came from starting with parallel spins."]}, "run_times": {"relaxation_and_ground_state": ["The learned potential PET-MAD, first guess at the structure, which DFT may not use (9 atoms): 13 s on 4 vCPUs (AMD EPYC).", "r²SCAN single point, 5 runs (9 atoms): from 8 s (4×4×4 k-mesh, spin-polarised) to 28 s (486 k-points) on 4 vCPUs, summing to 81 s.", "r²SCAN relaxation (9 atoms, 180 k-points, 5 steps): 11 s on 4 vCPUs (AMD EPYC 9R45).", "r²SCAN single point with band energies (9 atoms, 180 k-points, bands at 143 k-points): 29 s on 4 vCPUs (AMD EPYC).", "Together these used 8.9 vCPU-minutes."]}}